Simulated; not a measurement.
{"formula": "La4O4S3", "space_group": "Amm2", "property": "electric field gradients and quadrupole couplings", "method": {"name": "r²SCAN", "program": "dft", "known_error": "In our tests on 74 crystals, 83 quadrupole couplings of various elements lay typically 10% from the measured ones, and within 25% four times in five, though small ones can be far off."}, "notes": ["The gradients are for atoms at rest. Vzz is the tensor's principal value of largest size. A coupling is the size of eQVzz/h, for the isotope's tabulated quadrupole moment Q (Stone, IAEA, INDC(NDS)-0833, 2021). A site's number counts its element's sites in the structure's order.", "The remaining notes are on the crystal's structure and ground state.", "The gap in r²SCAN is typically 20 to 30% too narrow, by our tests."], "caution": "Some of these results are doubtful; see the notes after them.", "values": {"sites": {"La1": {"Vzz_1e21_V_per_m2": -11.2, "asymmetry": 0.85, "Vzz_axis": "along b", "isotope": "139La", "quadrupole_coupling_size_MHz": 55.5, "highest_NQR_line_MHz": 11.0}, "La2": {"Vzz_1e21_V_per_m2": 11.1, "asymmetry": 0.86, "Vzz_axis": "along c", "isotope": "139La", "quadrupole_coupling_size_MHz": 55.2, "highest_NQR_line_MHz": 10.9}, "La3": {"Vzz_1e21_V_per_m2": 8.76, "asymmetry": 0.04, "Vzz_axis": "at 68° to its shortest bond (to O)", "isotope": "139La", "quadrupole_coupling_size_MHz": 43.6, "highest_NQR_line_MHz": 9.35}, "O1": {"Vzz_1e21_V_per_m2": -1.02, "asymmetry": 0.2, "isotope": "17O", "quadrupole_coupling_size_MHz": 0.632, "highest_NQR_line_MHz": 0.188}, "O2": {"Vzz_1e21_V_per_m2": 0.74, "asymmetry": 0.29, "isotope": "17O", "quadrupole_coupling_size_MHz": 0.461, "highest_NQR_line_MHz": 0.136}, "O3": {"Vzz_1e21_V_per_m2": 0.69, "asymmetry": 0.43, "isotope": "17O", "quadrupole_coupling_size_MHz": 0.426, "highest_NQR_line_MHz": 0.124}, "S1": {"Vzz_1e21_V_per_m2": -2.38, "asymmetry": 0.59, "isotope": "33S", "quadrupole_coupling_size_MHz": 3.99, "highest_NQR_line_MHz": 2.11}, "S2": {"Vzz_1e21_V_per_m2": 25.1, "asymmetry": 0.04, "isotope": "33S", "quadrupole_coupling_size_MHz": 42.1, "highest_NQR_line_MHz": 21.0}}}, "structure": {"cell": {"a": 8.478, "b": 4.038, "c": 12.91}, "sites": [["La", "2a", 0, 0, 0], ["La", "2b", 0.5, 0, 0.0188], ["La", "4c", 0.2349, 0, 0.6938], ["O", "2a", 0, 0, 0.5921], ["O", "2b", 0.5, 0, 0.6209], ["O", "4c", 0.2435, 0, 0.0922], ["S", "2a", 0, 0, 0.3158], ["S", "4c", 0.3732, 0, 0.3573]], "relaxed_in": "r²SCAN", "starting_structure": "a calculated one, made by putting other elements into a structure from the Materials Project or the Crystallography Open Database and relaxing it with the learned potential PET-OMat"}, "ground_state": {"method": "r²SCAN", "program": "dft", "energy_above_hull_meV_per_atom": 1, "magnetic_order": "none"}, "notes_on_the_results": {"notes": ["Where the asymmetry is near 1, Vzz's sign and axis say little."]}, "run_times": {"this_property": ["r²SCAN single point with electric field gradients (11 atoms, 162 k-points): 15 s on 4 vCPUs (AMD EPYC)."]}}